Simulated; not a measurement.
{"formula": "BaLa2MgCo", "space_group": "P4/mmm", "property": "orbital make-up of the electronic states", "method": {"name": "r²SCAN, with Löwdin's projections of the states", "program": "our DFT code", "known_error": "In our tests on 61 crystals, our DFT code and VASP agreed within 0.05 eV on a centre and 1 point on a share nine times in ten, but another choice of orbitals often changes a share by 10 to 60% of itself, and typically moves a centre by 0.1 eV, or by 0.3 for an early metal's d and 0.7 for a metal's p."}, "notes": ["Our DFT code projects the states on free atoms' orbitals, made orthogonal by Löwdin's method, and our own script averages over energy, so counts and shares are approximate.", "A shell's centre is the mean energy of the middle 80% of its filled states, over all its element's atoms, and its marks are the means around their 10% and 90% points. Its count includes its share of the bonds, so a formally empty shell has one too.", "Energies are from the Fermi level, and states are counted down to −12 eV, or −17 for Ba 5p and La 5d. A shell may have gaps between its marks, so its centre is a mean and needn't be a level. Weight in a distant band can pull a mark far out, and the centre too.", "Densities of states are of both spins, and are converged to about 5%, except beside narrow peaks and in dips. Those at the Fermi level are averaged over about 0.1 eV, so beside a steep edge they take in its tail.", "The rest of the states lies in shells that aren't named, such as most elements' outer s, or in no orbital, as between the atoms. Most metals' empty p shells aren't projected on, so their neighbours' counts and shares take in part of that weight.", "The empty d shell of Ba is projected on for the shares, and not for the counts.", "The d shells of Ba and La are wide enough to take in part of the neighbours' states, so their weight in the filled states and at the Fermi level can be too high.", "The f shell of La is empty in the free atom, so its count is mixed in from other states, and its weight in the filled states and at the Fermi level depends much on the projection.", "These states are calculated without spin–orbit coupling, which would split Ba 5p.", "The remaining notes are on the crystal's structure and ground state.", "r²SCAN puts the magnetic metals Cr, Fe and Co too low in energy beside many of their compounds, so one that has been made can seem unstable, most of all where that element is among its competing phases."], "structure": {"cell": {"a": 5.403, "c": 5.489}, "sites": [["Ba", "1a", 0, 0, 0], ["La", "2e", 0, 0.5, 0.5], ["Mg", "1c", 0.5, 0.5, 0], ["Co", "1d", 0.5, 0.5, 0.5]], "relaxed_in": "r²SCAN", "starting_structure": "a calculated one from the Alexandria database"}, "values": {"filled_shells": {"Ba 5p": {"electrons_per_atom": 5.9, "centre_eV": -14.3, "lower_mark_eV": -14.4, "upper_mark_eV": -14.2}, "La 5d": {"electrons_per_atom": 2.6, "centre_eV": -1.48, "lower_mark_eV": -2.9, "upper_mark_eV": -0.3}, "La 4f": {"electrons_per_atom": 0.2, "centre_eV": -1.22, "lower_mark_eV": -2.1, "upper_mark_eV": -0.2}, "Co 3d": {"electrons_per_atom": 8.0, "centre_eV": -1.71, "lower_mark_eV": -2.2, "upper_mark_eV": -1.0}}, "states_at_the_fermi_level_per_eV_per_atom": 0.78, "mean_states_per_eV_per_atom_in_ranges_from_the_fermi_level": {"−1.5 to 0 eV": 1.01, "−0.3 to 0 eV": 0.86, "0 to 0.3 eV": 0.9, "0 to 1.5 eV": 1.33}, "shares_at_the_fermi_level_percent": {"La 5d": 39, "Ba 5d": 24, "Co 3d": 13, "La 4f": 4, "the rest": 20}, "states_at_the_fermi_level_per_eV_per_atom_of_its_element": {"Ba 5d": 0.95, "La 5d": 0.76, "La 4f": 0.07, "Co 3d": 0.5}}, "ground_state": {"method": "r²SCAN", "program": "our DFT code", "energy_above_hull_meV_per_atom": 122, "magnetic_order": "none"}, "notes_on_the_results": {"notes": ["Within 1.5 eV of the Fermi level the density of states, per eV and atom and averaged over about 0.1 eV, is highest (1.73) at the lower end of that range. Within 1.5 eV of the Fermi level it is lowest (0.75) at +0.05 eV."]}, "run_times": {"this_property": ["Our DFT code, r²SCAN single point with density of states, 2 runs (5 atoms, 7×7×7 k-mesh, 12×12×12 k-mesh for the density of states): 40 to 41 s each on 4 vCPUs (AMD EPYC).", "Of these, the runs added for the analysis of the shells (methods run: r²SCAN) used 2.7 vCPU-minutes.", "Of these, the runs added for the analysis of the Fermi level (methods run: r²SCAN) used 2.7 vCPU-minutes.", "A calculation may also rest on runs that weren't added for it."]}}